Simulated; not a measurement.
{"formula": "Cs2TlBi", "space_group": "P2_1/m", "property": "relaxed structure and formation energy", "method": {"name": "r²SCAN+rVV10", "program": "our DFT code"}, "notes": ["A learned potential took the relaxation's first steps, and DFT finished it. No distortion of lower symmetry was looked for, except any that an order of spins or orbitals brings, so the crystal may be unstable against one.", "The values with spin–orbit coupling rest on a further run, with no atom moved. All the others leave it out. In our tests on six compounds, our DFT code and VASP differed by 0.01 eV per atom on average in the coupling's effect on the formation energy.", "The hull is built from a list of measured and predicted phases of these elements, in the same method. Most of those were relaxed by a learned potential and then loosely by DFT, which in a few left the potential's cell as it was.", "Without spin–orbit coupling, which lowers free atoms of Tl, Pb, Bi and Po, the cohesive energy is too high.", "A label such as Cs1 counts that element's sites, in the structure's order.", "The formation energy is relative to bcc Cs, hcp Tl and rhombohedral Bi.", "Its two gaps alone don't show whether spin–orbit coupling has inverted the bands.", "Without spin–orbit coupling, the gap in r²SCAN+rVV10 of a compound of Pb, Bi or Po can be far wider than the real one, as it is in PbTe and Bi₂Te₃.", "With spin–orbit coupling a gap in r²SCAN+rVV10 is usually too narrow, unless the bands are inverted, so it needn't be nearer the real one than the gap without."], "caution": "Some of these results are doubtful; see the notes after them.", "values": {"formation_energy_eV_per_atom": -0.424, "energy_above_hull_meV_per_atom": 33, "cohesive_energy_eV_per_atom": 2.04, "band_gap_eV": 0.49, "gap_is_direct": false, "least_direct_gap_eV": 0.55, "density_g_per_cm3": 5.67, "volume_Å3_per_atom": 49.72, "magnetic_order": "none", "formation_energy_with_spin_orbit_eV_per_atom": -0.456, "band_gap_with_spin_orbit_eV": 0.27, "least_direct_gap_with_spin_orbit_eV": 0.31, "dimensions_of_bonding": 3, "is_polar": false, "nearest_neighbours_Å": {"Tl–Bi": 3.07, "Cs–Tl": 3.9}, "neighbours": {"Cs1": "4 Tl (2 at 3.90 and 2 at 4.19 Å), 3 Bi (2 at 3.91 and 1 at 4.15 Å) and 8 Cs at 4.74 to 4.88 Å", "Cs2": "3 Tl (2 at 3.92 and 1 at 4.23 Å), 4 Bi (2 at 3.93, 1 at 4.13 and 1 at 4.22 Å) and 6 Cs (2 at 4.70, 2 at 4.74 and 2 at 4.85 Å)", "Tl": "2 Bi at 3.07 Å (104° apart) and 7 Cs at 3.90 to 4.23 Å", "Bi": "2 Tl at 3.07 Å (104° apart) and 7 Cs at 3.91 to 4.22 Å"}, "lowest_mixture_of_other_formulas": [{"formula": "Cs6TlBi3", "space_group": "P2_1/m", "share_of_atoms": 0.735, "formation_energy_eV_per_atom": -0.529, "structure_is_by_analogy": true}, {"formula": "CsTl4", "space_group": "I4/mmm", "share_of_atoms": 0.147, "formation_energy_eV_per_atom": -0.118, "structure_is_from": "Alexandria"}, {"formula": "CsTl2Bi", "space_group": "P2_1/m", "share_of_atoms": 0.118, "formation_energy_eV_per_atom": -0.31, "structure_is_by_analogy": true}], "energy_above_that_mixture_meV_per_atom": 19}, "structure": {"cell": {"a": 7.804, "b": 4.845, "c": 11.15, "beta": 109.35}, "sites": [["Cs", "2e", 0.2188, 0.25, 0.4272], ["Cs", "2e", 0.7275, 0.25, 0.9244], ["Tl", "2e", 0.6496, 0.25, 0.2817], ["Bi", "2e", 0.1539, 0.25, 0.7819]], "relaxed_in": "r²SCAN+rVV10", "before_relaxation": {"source": "a calculated one from the Alexandria database", "space_group": "P2_1/m", "cell": {"a": 7.956, "b": 4.981, "c": 11.415, "beta": 108.47}, "sites": [["Cs", "2e", 0.2085, 0.25, 0.4224], ["Cs", "2e", 0.7293, 0.25, 0.9307], ["Tl", "2e", 0.646, 0.25, 0.2822], ["Bi", "2e", 0.1581, 0.25, 0.7805]]}}, "notes_on_the_results": {"notes": ["With a gap as narrow as this crystal's, r²SCAN+rVV10 can put the wrong valley lowest, as it does in Ge.", "The crystal lies 33 meV per atom above another structure of this formula, one built by analogy with a form of K₂SnBi, in space group Pbcm. That structure has a formation energy of −0.457 eV per atom and 45.1 Å³ per atom, and is listed with 16 atoms in its primitive cell. On its own mesh of k-points, that structure's gap is zero in r²SCAN+rVV10.", "The relaxed crystal is itself among the listed phases, one from Alexandria.", "No moments survive from a start with parallel spins.", "The band gap is indirect, from a point near k = (0.2, 0.04, −0.41) to a point near k = (0.29, 0, −0.13). At their nearest, the two edges' k-points lie 0.21 Å⁻¹ apart. The least direct gap lies at a point near k = (0.25, 0, −0.33). Here k is in the reciprocal axes of the conventional cell."], "on_the_method": {"known_error": "On compounds with a large volume per atom in our tests, it missed measured formation enthalpies by 0.06 eV per atom and volumes by 1.7% on average. Its competing phases and elements may have used any of our builds. Put on one zero, their energies agreed within 0.13 meV per atom in nine of ten, but about one magnetic run in fifty ended in another state."}}, "run_times": {"relaxation_and_ground_state": ["The learned potential PET-MAD, first guess at the structure, which DFT may not use (8 atoms): 12 s on 4 vCPUs (Intel Xeon).", "Our DFT code, r²SCAN+rVV10 single point, 2 runs (8 atoms): 13 s (36 k-points) and 20 s (24 k-points, spin-polarised) on 4 vCPUs (Intel Xeon).", "Our DFT code, r²SCAN+rVV10 relaxation, 2 runs (8 atoms): 11 s (50 k-points, 7 steps) and 21 s (96 k-points, 5 steps) on 16 vCPUs (Intel Xeon).", "Our DFT code, r²SCAN+rVV10 single point with band energies, 3 runs (8 atoms, 60 k-points): from 8 s (bands at 26 k-points) to 13 s (bands at 113 k-points) on 16 vCPUs (Intel Xeon), summing to 33 s.", "Our DFT code, r²SCAN+rVV10+SOC single point with band energies, 2 runs (8 atoms, 36 k-points): 11 s (with a search for the band edges over many further k-points) and 16 s (bands at 14 k-points) on 16 vCPUs (Intel Xeon).", "Together these used 28 vCPU-minutes."]}}